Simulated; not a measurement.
{"series": "Ions by the loss of OMe from MH2(OMe)2, in the gas", "what_changes": "the central atom, M", "about": "These values are gathered from the members' own records, and the series may have further members that aren't given here. A pair of members is compared in the methods that have both. The methods disagree on it if two put it in opposite orders, each by more than any stated margin, and it's otherwise too close to tell if one is within that margin. Signs are counted likewise. A percentage is null where the mean size is within the margin. Agreement between methods doesn't show that they're right.", "quantities": [{"quantity": "the threshold at 0 K of dissociative attachment, with the electron on what is lost, in eV", "methods_and_checks": ["A threshold is the least energy that an electron has to bring for the parts at rest, with no barrier or resonance calculated, and a negative one means that the step gives out energy. Single points in PySCF, in a triple-zeta basis with diffuse functions (quadruple zeta for CCSD(T)), on ωB97X-D3(BJ) structures, with a shared spin–orbit shift and, unless the value is vertical, zero-point energy. A member may never have been made. Each ion has the lowest form that any start reached. Other isomers weren't searched for, and may lie lower. Thresholds of attachment aren't checked against measurements."], "members": [{"member": "e⁻ + SiH2(OMe)2 → SiH2(OMe) + OCH3⁻", "ωB97M-V": 3.56, "PBE0-D3(BJ)": 3.35, "r²SCAN-D4": 3.29, "B2GP-PLYP-D3(BJ)": 3.52, "CCSD(T)": 3.57}, {"member": "e⁻ + GeH2(OMe)2 → GeH2(OMe) + OCH3⁻", "ωB97M-V": 2.35, "PBE0-D3(BJ)": 2.28, "r²SCAN-D4": 2.21, "B2GP-PLYP-D3(BJ)": 2.43, "CCSD(T)": 2.47}, {"member": "e⁻ + SnH2(OMe)2 → SnH2(OMe) + OCH3⁻", "ωB97M-V": 1.83, "PBE0-D3(BJ)": 1.75, "r²SCAN-D4": 1.68, "B2GP-PLYP-D3(BJ)": 1.87, "CCSD(T)": 1.93}], "agreement": {"margin": 0.05, "all methods": {"on_each_member's_sign": {"agree": 3, "disagree": 0}, "on_each_pair's_order": {"agree": 3, "disagree": 0}}, "PBE0-D3(BJ) against ωB97M-V": {"on_each_member's_sign": {"agree": 3, "disagree": 0}, "on_each_pair's_order": {"agree": 3, "disagree": 0}, "mean_difference": -0.12, "mean_absolute_difference_as_percent_of_the_mean_size": 4.7, "mean_absolute_difference_in_changes_between_members_as_percent_of_their_mean_size": 8.1}, "r²SCAN-D4 against ωB97M-V": {"on_each_member's_sign": {"agree": 3, "disagree": 0}, "on_each_pair's_order": {"agree": 3, "disagree": 0}, "mean_difference": -0.187, "mean_absolute_difference_as_percent_of_the_mean_size": 7.2, "mean_absolute_difference_in_changes_between_members_as_percent_of_their_mean_size": 7.5}, "B2GP-PLYP-D3(BJ) against ωB97M-V": {"on_each_member's_sign": {"agree": 3, "disagree": 0}, "on_each_pair's_order": {"agree": 3, "disagree": 0}, "mean_difference": 0.0267, "mean_absolute_difference_as_percent_of_the_mean_size": 2.1, "mean_absolute_difference_in_changes_between_members_as_percent_of_their_mean_size": 6.9}, "CCSD(T) against ωB97M-V": {"on_each_member's_sign": {"agree": 3, "disagree": 0}, "on_each_pair's_order": {"agree": 3, "disagree": 0}, "mean_difference": 0.0767, "mean_absolute_difference_as_percent_of_the_mean_size": 3.0, "mean_absolute_difference_in_changes_between_members_as_percent_of_their_mean_size": 6.4}}}, {"quantity": "the threshold at 0 K of dissociative ionisation, in eV", "methods_and_checks": ["A threshold is the least energy that an electron has to bring for the parts at rest, with no barrier or resonance calculated, and a negative one means that the step gives out energy. Single points in PySCF, in a triple-zeta basis with diffuse functions (quadruple zeta for CCSD(T)), on ωB97X-D3(BJ) structures, with a shared spin–orbit shift and, unless the value is vertical, zero-point energy. A member may never have been made. Each ion has the lowest form that any start reached. Other isomers weren't searched for, and may lie lower. The check that follows covers only the members that are marked as within it. On 16 measured thresholds of dissociative ionisation (of halomethanes, three hydrides and three carbonyls), ωB97M-V is off by a mean of 0.25 eV (2.1%), which passes the limit of 3% that was set beforehand, as do its trends."], "members": [{"member": "e⁻ + SiH2(OMe)2 → SiH2(OMe)⁺ + OCH3 + 2 e⁻", "ωB97M-V": 11.92, "PBE0-D3(BJ)": 11.84, "r²SCAN-D4": 11.85, "B2GP-PLYP-D3(BJ)": 11.95, "CCSD(T)": 12.08}, {"member": "e⁻ + GeH2(OMe)2 → GeH2(OMe)⁺ + OCH3 + 2 e⁻", "ωB97M-V": 11.07, "PBE0-D3(BJ)": 10.97, "r²SCAN-D4": 10.99, "B2GP-PLYP-D3(BJ)": 11.13, "CCSD(T)": 11.25}, {"member": "e⁻ + SnH2(OMe)2 → SnH2(OMe)⁺ + OCH3 + 2 e⁻", "ωB97M-V": 10.6, "PBE0-D3(BJ)": 10.45, "r²SCAN-D4": 10.47, "B2GP-PLYP-D3(BJ)": 10.63, "CCSD(T)": 10.76}], "agreement": {"margin": 0.05, "all methods": {"on_each_member's_sign": {"agree": 3, "disagree": 0}, "on_each_pair's_order": {"agree": 3, "disagree": 0}}, "PBE0-D3(BJ) against ωB97M-V": {"on_each_member's_sign": {"agree": 3, "disagree": 0}, "on_each_pair's_order": {"agree": 3, "disagree": 0}, "mean_difference": -0.11, "mean_absolute_difference_as_percent_of_the_mean_size": 1.0, "mean_absolute_difference_in_changes_between_members_as_percent_of_their_mean_size": 5.3}, "r²SCAN-D4 against ωB97M-V": {"on_each_member's_sign": {"agree": 3, "disagree": 0}, "on_each_pair's_order": {"agree": 3, "disagree": 0}, "mean_difference": -0.0933, "mean_absolute_difference_as_percent_of_the_mean_size": 0.8, "mean_absolute_difference_in_changes_between_members_as_percent_of_their_mean_size": 4.5}, "B2GP-PLYP-D3(BJ) against ωB97M-V": {"on_each_member's_sign": {"agree": 3, "disagree": 0}, "on_each_pair's_order": {"agree": 3, "disagree": 0}, "mean_difference": 0.04, "mean_absolute_difference_as_percent_of_the_mean_size": 0.4, "mean_absolute_difference_in_changes_between_members_as_percent_of_their_mean_size": 2.3}, "CCSD(T) against ωB97M-V": {"on_each_member's_sign": {"agree": 3, "disagree": 0}, "on_each_pair's_order": {"agree": 3, "disagree": 0}, "mean_difference": 0.167, "mean_absolute_difference_as_percent_of_the_mean_size": 1.5, "mean_absolute_difference_in_changes_between_members_as_percent_of_their_mean_size": 1.5}}}, {"quantity": "the threshold at 0 K of dissociative attachment, with the electron on what remains, in eV", "methods_and_checks": ["A threshold is the least energy that an electron has to bring for the parts at rest, with no barrier or resonance calculated, and a negative one means that the step gives out energy. Single points in PySCF, in a triple-zeta basis with diffuse functions (quadruple zeta for CCSD(T)), on ωB97X-D3(BJ) structures, with a shared spin–orbit shift and, unless the value is vertical, zero-point energy. A member may never have been made. Each ion has the lowest form that any start reached. Other isomers weren't searched for, and may lie lower. Thresholds of attachment aren't checked against measurements."], "members": [{"member": "e⁻ + SiH2(OMe)2 → SiH2(OMe)⁻ + OCH3", "ωB97M-V": 3.64, "PBE0-D3(BJ)": 3.51, "r²SCAN-D4": 3.52, "B2GP-PLYP-D3(BJ)": 3.85, "CCSD(T)": 3.8}, {"member": "e⁻ + GeH2(OMe)2 → GeH2(OMe)⁻ + OCH3", "ωB97M-V": 1.96, "PBE0-D3(BJ)": 1.89, "r²SCAN-D4": 1.84, "B2GP-PLYP-D3(BJ)": 2.19, "CCSD(T)": 2.18}, {"member": "e⁻ + SnH2(OMe)2 → SnH2(OMe)⁻ + OCH3", "ωB97M-V": 1.1, "PBE0-D3(BJ)": 1.0, "r²SCAN-D4": 0.96, "B2GP-PLYP-D3(BJ)": 1.22, "CCSD(T)": 1.25}], "agreement": {"margin": 0.05, "all methods": {"on_each_member's_sign": {"agree": 3, "disagree": 0}, "on_each_pair's_order": {"agree": 3, "disagree": 0}}, "PBE0-D3(BJ) against ωB97M-V": {"on_each_member's_sign": {"agree": 3, "disagree": 0}, "on_each_pair's_order": {"agree": 3, "disagree": 0}, "mean_difference": -0.1, "mean_absolute_difference_as_percent_of_the_mean_size": 4.5, "mean_absolute_difference_in_changes_between_members_as_percent_of_their_mean_size": 2.4}, "r²SCAN-D4 against ωB97M-V": {"on_each_member's_sign": {"agree": 3, "disagree": 0}, "on_each_pair's_order": {"agree": 3, "disagree": 0}, "mean_difference": -0.127, "mean_absolute_difference_as_percent_of_the_mean_size": 5.7, "mean_absolute_difference_in_changes_between_members_as_percent_of_their_mean_size": 0.8}, "B2GP-PLYP-D3(BJ) against ωB97M-V": {"on_each_member's_sign": {"agree": 3, "disagree": 0}, "on_each_pair's_order": {"agree": 3, "disagree": 0}, "mean_difference": 0.187, "mean_absolute_difference_as_percent_of_the_mean_size": 8.4, "mean_absolute_difference_in_changes_between_members_as_percent_of_their_mean_size": 4.3}, "CCSD(T) against ωB97M-V": {"on_each_member's_sign": {"agree": 3, "disagree": 0}, "on_each_pair's_order": {"agree": 3, "disagree": 0}, "mean_difference": 0.177, "mean_absolute_difference_as_percent_of_the_mean_size": 7.9, "mean_absolute_difference_in_changes_between_members_as_percent_of_their_mean_size": 2.8}}}]}